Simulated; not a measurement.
{"formula": "Mg3Sb", "space_group": "Pm-3m", "property": "plasma frequency and Fermi velocity", "method": {"name": "r²SCAN", "program": "The DFT code and BoltzTraP2 26.3.1", "known_error": "In our tests on 28 metals, its plasma frequencies missed the measured ones by 13% in the median and were mostly too high, most of all in the magnets Fe and FeSn, at 1.7 and 2.6 times the measured."}, "notes": ["BoltzTraP2 interpolated the bands from 110 irreducible k-points. The sums over the Fermi surface are at 300 K, without spin–orbit coupling. The plasma frequency is Drude's, unscreened. All electrons are taken to have one mean free path λ, which isn't calculated. Correlations that make electrons heavier are left out."], "caution": "The crystal's structure or ground state is in some doubt; see the notes after the results.", "structure": {"cell": {"a": 4.472}, "sites": [["Mg", "3c", 0, 0.5, 0.5], ["Sb", "1a", 0, 0, 0]], "relaxed_in": "r²SCAN", "starting_structure": "a calculated one from the Alexandria database"}, "values": {"plasma_frequency_eV": 6.71, "rms_fermi_velocity_1e5_m_per_s": 10.5, "resistivity_times_mean_free_path_1e-16_ohm_m2": 11.9}, "ground_state": {"method": "r²SCAN", "program": "dft", "energy_above_hull_meV_per_atom": 135, "magnetic_order": "none"}, "notes_on_the_results": {"notes": ["On their own k-mesh, these sums have 0.35 states per eV and atom at the Fermi level.", "The remaining notes are on the crystal's structure and ground state.", "Learned potentials relaxed some other structures of this formula and put them higher, and DFT didn't calculate them, so one may still be lower."]}, "run_times": {"this_property": ["r²SCAN single point with band energies, 3 runs (4 atoms, 500 k-points): from 6 s (bands at 44 k-points) to 16 s (bands at 320 k-points) on 4 vCPUs (Intel Xeon), summing to 28 s.", "BoltzTraP2, band interpolation and Boltzmann transport, 2 runs (4 atoms): 10 s (3 bands, 44 irreducible k-points) and 10 s (4 bands, 110 irreducible k-points) on 4 vCPUs (AMD EPYC).", "Together these used 3.2 vCPU-minutes."]}}